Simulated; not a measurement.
{"material": "amorphous Ti₅₅Ta₃₀Cu₁₅", "nominal_atomic_percent": {"Cu": 15.0, "Ta": 30.0, "Ti": 55.0}, "how_its_cells_were_made": "The learned potential PET-MAD-S 1.6 cooled 6 melts of about 100 atoms (starting temperature 1900 to 2100 K) at 15 to 49 K/ps, with its pressure corrected to DFT's, to 45% of their starting temperature, and then to 300 K in a few ps. VASP, in r²SCAN at one k-point, without spin, then relaxed each glass's atoms and volume at 0 K. So fast a quench leaves more disorder than a real glass has, and the composition may really crystallise or unmix.", "cell": "Number 6 of 6. One cell's values scatter about the glass's.", "atoms_in_the_cell": {"Cu": 15, "Ta": 31, "Ti": 56}, "structure": {"method": "A learned potential's quench, relaxed in r²SCAN by VASP.", "cubic_cell_side_angstrom": 11.963, "positions_angstrom": {"Cu": [[3.26, 0.41, 10.42], [8.16, 4.95, 9.9], [3.68, 3.52, 4.96], [10.25, 10.12, 0.17], [2.29, 4.27, 6.84], [7.07, 10.68, 5.14], [8.65, 0.06, 0.07], [11.03, 6.68, 1.18], [3.04, 9.78, 10.61], [9.5, 7.79, 11.14], [9.35, 6.4, 5.85], [4.7, 7.91, 10.62], [10.61, 4.64, 4.91], [9.41, 6.08, 3.24], [0.22, 5.82, 6.47]], "Ta": [[5.04, 4.81, 3.09], [2.7, 9.08, 1.06], [6.72, 9.07, 3.26], [5.49, 2.11, 2.52], [6.98, 6.8, 11.25], [2.05, 8.69, 3.77], [7.15, 8.98, 9.38], [5.97, 1.34, 11.42], [0.94, 10.97, 11.77], [4.3, 10.58, 3.21], [1.55, 11.28, 2.56], [0.92, 4.71, 9.02], [4.73, 3.71, 7.53], [7.54, 1.11, 3.98], [7.71, 2.84, 8.27], [11.52, 10.0, 4.47], [4.89, 0.51, 5.51], [1.72, 6.64, 1.86], [8.62, 2.54, 10.76], [3.88, 3.0, 0.23], [9.69, 0.02, 5.25], [2.12, 7.05, 10.56], [7.74, 11.84, 9.47], [4.22, 6.03, 0.48], [8.88, 7.17, 8.55], [3.17, 11.15, 8.04], [6.89, 8.02, 6.59], [8.72, 10.26, 7.26], [10.8, 5.45, 10.73], [0.99, 3.54, 4.62], [0.9, 0.65, 8.94]], "Ti": [[2.54, 1.61, 6.65], [10.3, 9.82, 9.42], [11.64, 7.14, 4.15], [1.22, 1.73, 11.52], [0.83, 2.07, 2.21], [10.72, 8.45, 6.76], [6.74, 6.56, 1.83], [11.7, 7.19, 8.87], [4.4, 7.44, 3.08], [5.42, 8.97, 0.82], [9.05, 2.93, 5.82], [7.86, 3.93, 3.2], [10.71, 0.41, 10.68], [11.71, 4.68, 2.43], [6.44, 4.12, 0.58], [0.05, 8.31, 11.43], [0.33, 0.87, 4.78], [5.28, 10.71, 10.35], [11.2, 2.82, 9.7], [2.44, 11.04, 5.39], [2.58, 4.06, 2.38], [4.71, 6.14, 6.15], [5.16, 1.13, 8.52], [6.21, 3.09, 5.34], [10.09, 4.71, 7.91], [5.82, 10.59, 7.48], [2.37, 6.02, 4.65], [9.88, 0.96, 7.94], [7.36, 0.8, 6.77], [11.84, 2.69, 6.9], [1.5, 8.59, 6.32], [11.87, 11.05, 7.05], [6.34, 11.55, 1.6], [4.37, 8.96, 5.55], [10.67, 2.79, 0.56], [7.79, 9.73, 11.94], [9.03, 8.7, 4.61], [11.87, 9.17, 1.95], [3.64, 0.0, 0.85], [10.93, 0.13, 1.79], [3.72, 5.25, 9.74], [7.29, 5.1, 6.77], [5.73, 3.66, 10.02], [8.86, 10.8, 2.68], [4.17, 8.58, 8.31], [6.01, 6.32, 8.68], [10.33, 2.35, 3.44], [1.41, 4.53, 11.84], [2.85, 2.62, 9.36], [7.05, 6.41, 4.37], [3.07, 1.38, 3.67], [9.05, 8.1, 1.83], [1.19, 9.47, 9.0], [8.19, 1.92, 1.46], [8.96, 5.05, 0.73], [2.35, 6.67, 7.76]]}}, "density": {"method": "The volume that VASP's r²SCAN gave after the learned potential's quench.", "known_error": "Against 31 measured amorphous metals it was 3% high on average, and its root-mean-square error in a change was 9%.", "g_per_cm3": 8.96}, "resistivity": {"method": "Calculated by the Kubo–Greenwood formula, in r²SCAN without spin, by our plane-wave PAW DFT code, at 500 eV on a shifted 3×3×3 mesh. The formula's delta function is broadened to a half-width of 0.1 eV at 1/e of its height. The conductivity is averaged over the axes. The structure is VASP's relaxed one, with no thermal motion, so the temperature enters only by the Fermi function. Spin–orbit coupling, localisation beyond the cell, and a real sample's impurities, voids and surfaces are left out.", "known_error": "It narrowly missed our bar on 93 measured amorphous metals with under 40% of Mn, Fe and Co. It was about 10% low on average, and the root-mean-square error of the logarithm was 26% (32% among films), against 53% for one constant. By a split made afterwards, the 71 that are based on transition metals give 21% against 28%, with 83% of clearly different pairs in the right order, where our bar is 85%. All ten that measure over 300 µΩ cm came out at 0.4 to 0.7 of that. Only one of the 93 held nitrogen, and none was a boride or phosphide of an early transition metal.", "cautions": ["Some of these results are doubtful; see the notes after them."], "at_300_k_microohm_cm": 156.0, "at_other_broadenings_microohm_cm": {"0.05 eV": 152.0, "0.2 eV": 155.0, "0.4 eV": 152.0}, "notes_on_the_results": {"cautions": ["In this cell, the program found no broadening at which the conductivity is level at 300 K.", "Among the checked alloys that were calculated at 100 to 200 µΩ cm, one constant did as well as this method (22%), so a small difference from another such alloy may not be real."]}}, "density_of_states": {"method": "Our sums over the same levels, in r²SCAN without spin, by our plane-wave PAW DFT code, each broadened by exp(−x²/s²) with s = 0.15 eV, and counting both spins.", "known_error": "It wasn't checked against measurements. A measured Sommerfeld coefficient is larger than the bare one, by the electrons' coupling to vibrations and spins.", "at_the_fermi_level_per_ev_and_atom": 1.1}, "run_times": ["r²SCAN ground state and Kubo–Greenwood sums in our DFT code (102 atoms): 447 s on 16 vCPUs (AMD EPYC)."]}